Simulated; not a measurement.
{"material": "amorphous SiO₂/largely crystalline HfO₂ with an oxide layer of 50% Nb and 50% Tb", "family": "dipole layers between amorphous silica and largely crystalline hafnia", "design": {"dopant": "Nb", "codopant": "Tb", "share": 50}, "added_cations_1e14_per_cm2": {"Nb": 3.63, "Tb": 3.63}, "method": "Learned potentials made this structure. NEP89 quenched the two films, and PET-MAD relaxed them, and then, with every mass set to 25 u, melted the middle of the stack at 5000 K, held it at 3200 K for 4.5 ps, cooled it to 1400 K in 9 ps and then to 100 K, and relaxed it. r²SCAN in our DFT code at 500 eV (PAW, Γ point, dipole correction) then relaxed it for up to 12 steps, towards 0.12 eV/Å. Atoms tagged 0 stayed where the potentials put them, and those tagged 2 moved as one body. The undoped stacks' and crystalline oxides' values were calculated beforehand in our DFT code, with the same PAW files. A threshold shift is the vacuum step of a blank, which is the same stack with a layer of HfO₂, less this stack's. The learned potential is poor for open 4f shells, so it melted Y in place of Tb, and only the DFT relaxation tells the two apart. There Tb is trivalent, with its 4f electrons held in the core, so their levels are left out of the gap.", "check_against_measurements": "This method missed its check: for six elements, differences between mean shifts were 0.32 V off, where 0.25 was allowed and predicting no change gives 0.44. That supports a large change's direction, and not its size. The other quantities are unchecked. No measured shift was compared for Nb. No measured shift was compared for Tb.", "limits": "There is no silicon channel, gate metal or fixed charge, and the layer was put at the interface by hand. The potentials have no explicit long-range electrostatics. PET-MAD's energies favour large dipoles more than r²SCAN's do, so it probably exaggerates differences between layers. The slab's free faces can set its gap. The melt's height is fixed by an assumed volume for each oxide, which the added thickness mostly repeats.", "note": "This is one small glass. Its step scatters from glass to glass by 0.6 to 1.2 V, depending on the layer, so only the mean of many is a prediction. A state's shares are as our DFT code divides it among the atoms, and another division would give other shares.", "caution": "Some of these results are doubtful; see the notes after them.", "zero_of_the_shifts": "The blank only adds HfO₂ to HfO₂, which should shift nothing, yet its vacuum step lies 0.26 ± 0.05 V from that of the stack with no layer, for an unknown cause. So the zero of these shifts is unsure by about that much, and those from the blank were mostly more negative than the measured ones. This layer's mean shift is negative from the blank and positive from the stack with no layer, so the calculation doesn't show which way it moves a threshold.", "threshold_shift_of_all_cells_V": {"mean": -0.138, "standard_error": 0.072, "cells": 128, "mean_from_the_stack_with_no_layer": 0.127}, "r2SCAN": {"vacuum_step_hafnia_less_silica_eV": -1.058, "slab_gap_eV": 3.114, "highest_filled_state_shares": {"O": 0.95, "Si": 0.0, "Hf": 0.03, "Nb": 0.0, "Tb": 0.02}, "lowest_empty_state_shares": {"O": 0.33, "Si": 0.02, "Hf": 0.0, "Nb": 0.65, "Tb": 0.01}, "threshold_shift_V": 0.082, "largest_force_left_eV_per_angstrom": 0.108, "dopants": {"Nb": {"effective_coordination_number": 4.0, "oxygen_bond_angstrom": 1.858, "share_of_its_oxygens_on_Si": 0.5, "share_of_its_oxygens_on_Hf": 0.06}, "Tb": {"effective_coordination_number": 5.6, "oxygen_bond_angstrom": 2.294, "share_of_its_oxygens_on_Si": 0.5, "share_of_its_oxygens_on_Hf": 0.41}}, "Si_O_Si_bridges": 38, "oxygens_on_one_Si": 20, "O_O_bonds": 0}, "structure_from_the_learned_potentials": {"cell_angstrom": [10.5, 10.5, 30.0], "elements": "O O O O O O Si O Si Si Si O O O O O Si Si Si O O O O O O Si Si Si O O O Si O O O O Si O O O O Si O O O O Si Si O O Si Si O O Si O O O O O Si Si Si Si O O O Si O O O Si O O Hf O O Hf O Hf O O O Hf O Hf O O O O Hf O Hf Hf Hf Hf O O O O O O Hf O O O Hf O Hf O O O O Hf O O Hf Hf O O O Hf O O Hf O Hf O O O Hf Hf O O O Hf Hf O O O O Hf O O O Nb O O Tb Tb O O O O O Tb O Nb O O Tb O Nb O O O Nb O", "tags": "101110011011010001010010011000100001011110010000100011110011111001010101211122122221221112212111211211222111121122221212211221122111221221112221111111111111111111111111", "positions_angstrom": [[8.104, 2.708, 9.983], [5.072, 6.774, 6.682], [4.183, 7.462, 9.713], [8.613, 2.06, 14.172], [7.535, 4.704, 16.16], [7.881, 7.636, 6.345], [1.552, 8.604, 6.687], [5.96, 1.289, 11.078], [3.234, 6.12, 9.814], [4.148, 9.952, 6.52], [6.72, 10.358, 11.175], [5.836, 9.109, 10.706], [2.979, 3.093, 6.589], [0.861, 7.57, 14.353], [3.766, 5.393, 8.412], [9.77, 1.144, 8.776], [4.413, 2.364, 6.82], [5.903, 10.254, 13.872], [8.202, 1.289, 9.18], [7.901, 4.619, 11.802], [1.189, 4.68, 8.171], [5.832, 3.13, 6.512], [4.011, 2.858, 12.149], [2.469, 7.542, 7.552], [9.342, 5.638, 5.624], [8.809, 5.743, 16.125], [4.48, 1.368, 11.765], [9.357, 4.074, 6.07], [6.7, 7.83, 8.536], [0.802, 9.751, 7.551], [5.673, 5.477, 12.902], [0.252, 5.694, 9.032], [4.373, 0.968, 5.972], [9.897, 6.681, 8.031], [2.63, 5.498, 6.089], [6.491, 6.512, 10.66], [3.447, 0.871, 8.974], [5.366, 8.771, 14.241], [0.618, 9.843, 10.142], [8.782, 9.749, 18.786], [1.51, 6.419, 9.913], [7.42, 2.819, 6.792], [1.883, 1.278, 8.79], [7.754, 7.078, 12.882], [0.444, 3.66, 5.982], [4.423, 2.023, 8.409], [1.805, 4.212, 6.714], [0.62, 0.262, 8.79], [6.492, 0.372, 15.233], [3.784, 10.035, 8.112], [9.432, 7.019, 6.491], [6.34, 7.835, 6.959], [4.646, 0.514, 13.146], [9.772, 4.941, 10.047], [5.774, 7.726, 9.887], [3.207, 8.644, 15.804], [8.34, 2.939, 5.384], [7.462, 1.465, 7.726], [5.608, 8.396, 16.914], [3.556, 0.72, 10.596], [6.965, 5.914, 12.07], [8.912, 3.81, 10.845], [4.72, 8.108, 15.558], [3.541, 6.37, 7.137], [8.438, 3.956, 7.468], [7.915, 0.007, 10.102], [2.795, 9.296, 5.814], [4.273, 3.255, 17.416], [5.598, 9.187, 6.394], [7.099, 10.137, 12.733], [0.24, 7.899, 5.948], [0.781, 9.373, 11.683], [7.789, 3.074, 22.598], [3.388, 5.517, 11.28], [2.757, 6.511, 20.366], [9.456, 5.932, 14.636], [7.788, 10.075, 22.598], [3.95, 1.32, 23.095], [5.166, 4.554, 17.607], [1.284, 6.569, 24.19], [7.832, 1.322, 24.555], [10.316, 6.571, 22.796], [10.316, 3.071, 22.798], [7.485, 3.188, 20.582], [2.579, 4.82, 24.566], [1.285, 3.069, 24.19], [1.344, 8.054, 20.355], [6.254, 1.51, 20.53], [8.857, 1.233, 20.774], [7.832, 4.822, 24.553], [6.539, 3.069, 24.184], [3.8, 8.349, 20.961], [9.202, 4.82, 23.082], [2.383, 3.237, 20.475], [6.137, 6.096, 16.942], [7.594, 10.073, 20.465], [0.138, 1.32, 24.611], [3.629, 4.796, 21.032], [5.38, 2.002, 17.419], [5.392, 1.319, 24.616], [8.019, 7.113, 16.514], [0.411, 8.341, 17.325], [1.285, 10.069, 24.191], [0.138, 4.821, 24.612], [2.538, 6.573, 22.609], [6.538, 6.864, 18.757], [10.133, 4.486, 19.055], [9.06, 4.725, 20.946], [4.838, 1.114, 19.195], [10.315, 10.07, 22.799], [0.725, 10.438, 19.424], [2.7, 5.044, 13.895], [5.063, 10.07, 22.803], [6.539, 6.569, 24.184], [2.579, 1.323, 24.567], [5.392, 8.319, 24.616], [5.126, 8.337, 19.181], [9.202, 1.32, 23.083], [0.524, 2.752, 20.098], [2.537, 3.074, 22.607], [7.79, 6.574, 22.597], [7.647, 6.516, 20.456], [3.674, 9.97, 18.954], [2.58, 8.322, 24.564], [3.951, 8.32, 23.093], [8.998, 8.441, 20.974], [10.203, 8.373, 19.262], [5.392, 4.82, 24.615], [7.831, 8.321, 24.552], [8.545, 1.118, 17.085], [2.348, 9.911, 20.471], [9.826, 1.435, 18.717], [0.138, 8.319, 24.612], [5.063, 3.07, 22.803], [6.471, 8.323, 20.735], [6.539, 10.069, 24.185], [9.203, 8.32, 23.082], [1.491, 5.083, 19.641], [3.375, 1.288, 20.867], [6.254, 10.112, 18.818], [5.063, 6.569, 22.801], [3.95, 4.819, 23.094], [2.537, 10.076, 22.608], [2.006, 6.004, 16.533], [6.516, 4.858, 20.531], [1.608, 7.654, 16.088], [0.243, 0.108, 12.625], [10.239, 8.078, 12.06], [1.248, 3.947, 15.968], [1.857, 6.624, 12.42], [4.859, 6.508, 15.45], [3.758, 6.944, 18.757], [8.887, 9.053, 14.799], [2.183, 8.683, 12.011], [3.592, 2.831, 18.881], [7.689, 9.587, 16.756], [3.146, 3.212, 16.332], [9.327, 7.692, 13.753], [5.326, 3.365, 14.65], [9.994, 3.01, 11.758], [7.166, 2.42, 15.894], [8.521, 3.154, 18.886], [10.139, 1.838, 13.25], [9.992, 5.171, 17.048], [0.889, 2.572, 14.283], [9.333, 6.525, 19.203], [4.341, 4.253, 13.434], [0.328, 2.831, 17.649]]}, "structure_after_r2SCAN": {"cell_angstrom": [10.5, 10.5, 30.0], "elements": "O O O O O O Si O Si Si Si O O O O O Si Si Si O O O O O O Si Si Si O O O Si O O O O Si O O O O Si O O O O Si Si O O Si Si O O Si O O O O O Si Si Si Si O O O Si O O O Si O O Hf O O Hf O Hf O O O Hf O Hf O O O O Hf O Hf Hf Hf Hf O O O O O O Hf O O O Hf O Hf O O O O Hf O O Hf Hf O O O Hf O O Hf O Hf O O O Hf Hf O O O Hf Hf O O O O Hf O O O Nb O O Tb Tb O O O O O Tb O Nb O O Tb O Nb O O O Nb O", "tags": "101110011011010001010010011000100001011110010000100011110011111001010101211122122221221112212111211211222111121122221212211221122111221221112221111111111111111111111111", "positions_angstrom": [[8.071, 2.723, 9.939], [5.072, 6.774, 6.682], [4.168, 7.47, 9.69], [8.57, 1.938, 14.129], [7.474, 4.548, 16.074], [7.881, 7.636, 6.345], [1.552, 8.604, 6.687], [5.96, 1.267, 11.1], [3.235, 6.122, 9.809], [4.148, 9.952, 6.52], [6.714, 10.334, 11.169], [5.832, 9.098, 10.671], [2.979, 3.093, 6.589], [0.774, 7.41, 14.319], [3.766, 5.393, 8.412], [9.77, 1.144, 8.776], [4.413, 2.364, 6.82], [5.857, 10.129, 13.84], [8.202, 1.289, 9.18], [7.906, 4.609, 11.77], [1.189, 4.68, 8.171], [5.832, 3.13, 6.512], [4.007, 2.806, 12.166], [2.469, 7.542, 7.552], [9.342, 5.638, 5.624], [8.746, 5.582, 16.017], [4.474, 1.322, 11.773], [9.357, 4.074, 6.07], [6.7, 7.83, 8.536], [0.802, 9.751, 7.551], [5.649, 5.357, 12.847], [0.252, 5.694, 9.032], [4.373, 0.968, 5.972], [9.897, 6.681, 8.031], [2.63, 5.498, 6.089], [6.44, 6.465, 10.62], [3.447, 0.871, 8.974], [5.325, 8.63, 14.164], [0.613, 9.805, 10.118], [8.721, 9.544, 18.728], [1.506, 6.416, 9.892], [7.42, 2.819, 6.792], [1.883, 1.278, 8.79], [7.666, 7.046, 12.845], [0.444, 3.66, 5.982], [4.423, 2.023, 8.409], [1.805, 4.212, 6.714], [0.62, 0.262, 8.79], [6.435, 0.211, 15.216], [3.784, 10.035, 8.112], [9.432, 7.019, 6.491], [6.34, 7.835, 6.959], [4.617, 0.421, 13.123], [9.785, 4.919, 10.041], [5.758, 7.71, 9.874], [3.154, 8.457, 15.691], [8.34, 2.939, 5.384], [7.462, 1.465, 7.726], [5.531, 8.179, 16.83], [3.561, 0.696, 10.586], [6.918, 5.863, 12.029], [8.905, 3.787, 10.821], [4.668, 7.926, 15.458], [3.541, 6.37, 7.137], [8.438, 3.956, 7.468], [7.929, 0.018, 10.122], [2.795, 9.296, 5.814], [4.214, 3.03, 17.331], [5.598, 9.187, 6.394], [7.073, 10.058, 12.72], [0.24, 7.899, 5.948], [0.739, 9.28, 11.652], [7.716, 2.848, 22.514], [3.384, 5.486, 11.252], [2.687, 6.283, 20.278], [9.364, 5.778, 14.516], [7.715, 9.849, 22.515], [3.877, 1.094, 23.012], [5.085, 4.352, 17.482], [1.212, 6.344, 24.107], [7.759, 1.096, 24.472], [10.244, 6.346, 22.713], [10.243, 2.845, 22.715], [7.423, 2.97, 20.497], [2.506, 4.594, 24.483], [1.212, 2.844, 24.107], [1.288, 7.835, 20.26], [6.19, 1.298, 20.448], [8.794, 1.019, 20.695], [7.759, 4.596, 24.47], [6.466, 2.843, 24.101], [3.743, 8.123, 20.878], [9.129, 4.595, 22.999], [2.315, 3.019, 20.389], [6.067, 5.904, 16.848], [7.528, 9.858, 20.389], [0.066, 1.094, 24.527], [3.552, 4.57, 20.946], [5.33, 1.793, 17.364], [5.32, 1.093, 24.532], [7.963, 6.951, 16.419], [0.347, 8.17, 17.27], [1.212, 9.843, 24.107], [0.065, 4.595, 24.529], [2.466, 6.347, 22.525], [6.47, 6.643, 18.671], [10.063, 4.286, 18.96], [8.989, 4.51, 20.857], [4.77, 0.896, 19.121], [10.242, 9.844, 22.716], [0.664, 10.227, 19.379], [2.634, 4.922, 13.872], [4.99, 9.844, 22.72], [6.466, 6.343, 24.1], [2.506, 1.097, 24.484], [5.319, 8.093, 24.532], [5.053, 8.118, 19.12], [9.129, 1.094, 23.0], [0.446, 2.558, 20.016], [2.464, 2.848, 22.524], [7.717, 6.348, 22.514], [7.576, 6.292, 20.37], [3.603, 9.748, 18.874], [2.507, 8.096, 24.481], [3.878, 8.094, 23.01], [8.933, 8.224, 20.898], [10.134, 8.161, 19.201], [5.319, 4.594, 24.532], [7.758, 8.095, 24.469], [8.519, 0.911, 17.027], [2.289, 9.685, 20.394], [9.786, 1.227, 18.654], [0.065, 8.093, 24.529], [4.99, 2.844, 22.72], [6.407, 8.1, 20.663], [6.466, 9.843, 24.102], [9.13, 8.094, 22.999], [1.426, 4.868, 19.544], [3.314, 1.069, 20.776], [6.181, 9.888, 18.754], [4.99, 6.343, 22.718], [3.877, 4.594, 23.011], [2.464, 9.85, 22.525], [1.958, 5.853, 16.488], [6.448, 4.636, 20.457], [1.551, 7.496, 16.038], [0.187, -0.002, 12.598], [10.178, 7.993, 12.001], [1.2, 3.782, 15.896], [1.768, 6.492, 12.382], [4.812, 6.323, 15.316], [3.688, 6.727, 18.673], [8.875, 8.945, 14.75], [2.131, 8.572, 11.998], [3.527, 2.619, 18.794], [7.636, 9.376, 16.699], [3.086, 2.967, 16.245], [9.273, 7.586, 13.7], [5.28, 3.263, 14.665], [9.954, 2.928, 11.709], [7.15, 2.253, 15.892], [8.453, 2.946, 18.792], [10.084, 1.731, 13.188], [9.918, 4.991, 16.945], [0.868, 2.422, 14.198], [9.264, 6.317, 19.122], [4.316, 4.18, 13.469], [0.275, 2.636, 17.57]]}, "notes_on_the_results": {"known_limit": "Where our DFT code holds a lanthanide's 4f shell in the core, it uses pslibrary's PAW files with an added f projector. That projector was set by agreement with VASP, so a repeat in VASP isn't wholly independent. "}, "run_times": ["melt and quench of 2 cells with the learned potential PET-MAD, 64 runs (168 atoms): 2,110 to 5,756 s each on 4 vCPUs (AMD EPYC, Intel Xeon).", "r²SCAN relaxation in our DFT code, 128 runs (168 atoms): 141 to 1,227 s each on 16 vCPUs (AMD EPYC, Intel Xeon).", "HSE06 single point in our DFT code, 4 runs (168 atoms): 643 to 1,823 s each on 16 vCPUs (AMD EPYC, Intel Xeon)."]}